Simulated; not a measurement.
{"formula": "CaSnO3", "space_group": "Cmcm", "property": "lattice thermal conductivity", "of": {"temperature_K": 600}, "method": {"name": "the phonons' Boltzmann equation with three-phonon, four-phonon and isotope scattering, and wave-like tunnelling between branches, on forces from r²SCAN", "program": "The DFT code, phono3py 4.13 and FourPhonon 1.3, with our own scripts for the force constants", "known_error": "In our test of r²SCAN near 300 K on 44 crystals that are bonded in three dimensions, it lay typically 13% above single crystals' measured values and 50% above polycrystals', and one in ten was off by a factor of 2."}, "notes": ["The crystal is taken as perfectly ordered, and any mixing of its elements on one kind of site, as in a solid solution, would usually lower the conductivity, and greatly if their masses differ widely.", "The conductivity is a mean over directions, for the perfect lattice as it is at 0 K, whether or not that survives to this temperature.", "The force constants were fitted to the forces in 128 randomly displaced supercells, with Born charges found by perturbation theory with r²SCAN.", "The strongest bonds set the cubic forces' share, which says little of a loosely held atom.", "The carriers' medians are weighted by the heat that each mode carries, and that of the free path needn't be the product of the other two. These medians follow whichever modes still carry the heat, so more scattering can raise them.", "The carriers' speed along a direction is only its part that way, and the figures that name no direction are of the mean.", "Branches are counted from the lowest at each wavevector.", "The phonons' mesh has 1,050 wavevectors, and a listed mode's share of the heat is that of all its equivalent wavevectors together. The modes nearest Γ also stand for the longer waves that the mesh misses, so their shares, and those of the lowest frequencies, depend on the mesh.", "Tunnelling between branches is in the conductivity, and is left out of the shares of the heat and of the medians.", "An element's sites are numbered in the order in which the structure lists them.", "Wavevectors q are in the reciprocal axes of the conventional cell.", "The values leave out spin–orbit coupling.", "The remaining notes are on the crystal's structure and ground state.", "The gap in r²SCAN is typically 20 to 30% too narrow, by our tests."], "structure": {"cell": {"a": 3.124, "b": 10.351, "c": 7.534}, "sites": [["Ca", "4c", 0, 0.2571, 0.25], ["Sn", "4a", 0, 0, 0], ["O", "4c", 0, 0.9218, 0.25], ["O", "8f", 0, 0.3699, 0.5558]], "relaxed_in": "r²SCAN", "starting_structure": "a calculated one from the Open Quantum Materials Database"}, "values": {"conductivity_W_per_m_K": 6.1, "conductivity_by_axis_W_per_m_K": {"a": 8.7, "b": 3.6, "c": 5.8}, "isotopically_pure_conductivity_W_per_m_K": 6.1, "conductivity_in_100_nm_grains_W_per_m_K": 5.0, "conductivity_by_axis_within_one_100_nm_grain_W_per_m_K": {"a": 7.3, "b": 2.8, "c": 4.9}, "frequency_below_which_heat_is_carried_in_100_nm_grains_cm-1": {"50%": 123, "90%": 335}, "percent_of_heat_by_the_lowest_three_branches_in_100_nm_grains": 49, "lattice_thermal_diffusivity_mm2_per_s": 1.9, "isochoric_heat_capacity_MJ_per_m3_K": 3.18, "heat_carriers": {"median_free_path_nm": 9.7, "median_speed_km_per_s": 3.5, "median_lifetime_ps": 2.5, "percent_of_heat_capacity_that_carries_half_the_heat": 2.1}, "heat_carriers_along_the_best_direction": {"median_speed_km_per_s": 3.5, "median_lifetime_ps": 2.2, "percent_of_heat_capacity_that_carries_half_the_heat": 1.6}, "heat_carriers_along_the_worst_direction": {"median_speed_km_per_s": 2.5, "median_lifetime_ps": 4.3, "percent_of_heat_capacity_that_carries_half_the_heat": 0.42}, "frequency_below_which_heat_is_carried_cm-1": {"50%": 105, "90%": 299}, "percent_of_heat_by_frequency_cm-1": {"0 to 50": 16, "50 to 100": 31, "100 to 150": 21, "150 to 200": 13, "200 to 250": 5, "250 to 300": 4, "300 to 350": 2, "350 to 400": 2, "400 to 450": 2, "over 450": 5}, "percent_of_heat_by_branch": {"1": 14, "2": 20, "3": 23, "4": 8, "5": 7, "6": 3, "7 to 30": 25}, "modes_that_carry_the_most_heat": [{"branch": 3, "at": "q = (1/15, 0, 0)", "equivalent_wavevectors": 2, "frequency_cm-1": 57, "speed_km_per_s": 7.8, "lifetime_ps": 19, "percent_of_heat": 2.8}, {"branch": 3, "at": "q = (1/15, 0, 1/7)", "equivalent_wavevectors": 4, "frequency_cm-1": 63, "speed_km_per_s": 6.8, "lifetime_ps": 12, "percent_of_heat": 2.1}, {"branch": 2, "at": "q = (0, 1/5, 1/7)", "equivalent_wavevectors": 4, "frequency_cm-1": 33, "speed_km_per_s": 3.5, "lifetime_ps": 45, "percent_of_heat": 2.0}, {"branch": 3, "at": "q = (0, 1/5, 0)", "equivalent_wavevectors": 2, "frequency_cm-1": 41, "speed_km_per_s": 6.3, "lifetime_ps": 25, "percent_of_heat": 2.0}, {"branch": 3, "at": "q = (0, 0, 1/7)", "equivalent_wavevectors": 2, "frequency_cm-1": 46, "speed_km_per_s": 7.2, "lifetime_ps": 17, "percent_of_heat": 1.8}, {"branch": 2, "at": "q = (1/15, 0, 1/7)", "equivalent_wavevectors": 4, "frequency_cm-1": 46, "speed_km_per_s": 5.1, "lifetime_ps": 16, "percent_of_heat": 1.6}, {"branch": 2, "at": "q = (1/15, 1/5, 0)", "equivalent_wavevectors": 4, "frequency_cm-1": 41, "speed_km_per_s": 4.3, "lifetime_ps": 22, "percent_of_heat": 1.5}, {"branch": 3, "at": "q = (1/15, 1/5, 0)", "equivalent_wavevectors": 4, "frequency_cm-1": 65, "speed_km_per_s": 6.9, "lifetime_ps": 7.0, "percent_of_heat": 1.3}], "heat_capacity_weighted_anharmonic_linewidth_percent_of_frequency": 3.3, "cubic_forces_at_classical_thermal_displacements_percent_of_harmonic": 21, "four_phonon_percent_of_heat_carrying_phonons_scattering": 12, "tunnelling_percent_of_conductivity": 9}, "ground_state": {"method": "r²SCAN", "program": "dft", "energy_above_hull_meV_per_atom": 33, "magnetic_order": "none"}, "notes_on_the_results": {"notes": ["The conductivity would be 13% higher without four-phonon scattering, and 1% lower in the relaxation-time approximation.", "Our own correction for the longest sound waves, which phono3py's mesh samples poorly, gives 9% of the conductivity.", "The grains' walls are taken to scatter every phonon. The conductivity in grains includes 0.52 W/(m K) of tunnelling, which was calculated again with the walls' scattering added to the modes' widths. The values by axis within one grain include tunnelling.", "Tunnelling isn't calculated again for the mean values without four-phonon scattering and with one isotope of each element, but is held at 0.52 W/(m K).", "By the fitted force constants, the lowest optical mode at Γ is 90 cm⁻¹, moving the atoms mostly along a, with 87% of its kinetic energy on Sn and 13% on O (13% on O2); and the lowest mode of the waves that double the cell, at q = (0, 0, 1/2), is 62 cm⁻¹, moving the atoms mostly along a, with 68% of its kinetic energy on Sn, 19% on O (14% on O2) and 13% on Ca. A mode can be low because its atoms are heavy, so these shares needn't show which atom is held most loosely.", "A separate calculation of its harmonic spectrum, by frozen waves, found no imaginary mode at its own wavevectors.", "The remaining notes are on the crystal's structure and ground state.", "The crystal lies 33 meV per atom above another structure of this formula, a measured one (COD 9015404) in space group Pnma."]}, "run_times": {"this_property": ["Drawing of randomly displaced supercells: 2 s on 4 vCPUs (AMD EPYC).", "r²SCAN single point, 128 runs: from 8 s (30 atoms, 2×2×2 k-mesh) to 28 s (40 atoms, 12 k-points) on 4 vCPUs (AMD EPYC), summing to 36 min.", "r²SCAN single point, 4 runs (50 atoms, 12 k-points): 9 to 12 s each on 16 vCPUs (AMD EPYC), summing to 41 s.", "r²SCAN DFPT permittivity and Born charges with their ground state (10 atoms, 96 k-points, further k-points of its own for the field's response): 13 s on 16 vCPUs (AMD EPYC).", "phono3py and FourPhonon, phonon Boltzmann transport with three-phonon scattering and randomly sampled four-phonon processes, after a fit of force constants to given forces (10 atoms, 1,050 three-phonon q-points): 3.9 min on 16 vCPUs (AMD EPYC).", "Together these used 3.7 vCPU-hours."]}}